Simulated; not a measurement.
{"fragment": "SiC", "formula": "SiC", "face": "δ-Ni₂Si(100)", "about": "Part of a survey of atoms and small clusters of C, B, Si and P, some with N or O, which a precursor or co-reactant might leave in the thermal atomic layer deposition of Ni2Si on itself. The slab was cut from the crystal at rev-vdW-DF2's lattice (a = 5.016, b = 3.715, c = 7.040 Å), and is 6.9 Å thick, with its lowest 44% of atoms held and Ni outermost. In rev-vdW-DF2 it had the lowest surface energy, by only 1 to 3%, of 57 endings of 9 low-index faces that aren't polar, each in its smallest cell, at chemical potentials midway between those of the film's equilibria with its two neighbouring solids. In rev-vdW-DF2's tests of this slab with Cl, CO and an adatom, a finer k-mesh than the energies' moved an energy of adsorption by up to 0.007 eV (0.5%), a wider cell (where the site was the same) by 0.009 eV (0.7%), and more held layers by 0.07 eV (5.0%), where the percentages are of those energies' mean size. The film is taken to be this form of the crystal, though it may grow in another, or be amorphous.", "method": "Plane-wave PAW DFT. rev-vdW-DF2 made the structures and vibrations, from starts that learned potentials proposed, and r²SCAN+rVV10, optB88-vdW and RPBE are single points on those structures. optB88-vdW is close kin to rev-vdW-DF2, so their agreement shows little, and RPBE has no dispersion, so it binds large fragments too weakly. A star marks what is adsorbed. Each fragment is alone in its cell on a clean face, where a film that grows is crowded and rough. Energies are electronic, with no zero-point energy unless they say so. The slab is Ni48Si24, with its lowest 32 atoms held, in a cell of 1.05 nm² by 22.5 Å, with a dipole correction. Its k-mesh is 2×2 shifted for structures and 3×3 for energies, which are extrapolated from a Gaussian smearing of 0.2 eV. Each energy had a search for lower electronic states. rev-vdW-DF2's also tested for a magnet, and the other methods have spin only where it found one. Free molecules and solids were relaxed in rev-vdW-DF2 too, in cells and meshes of their own, and each method has one cutoff for them and the slab. Atoms count as bonded within 1.22 times the sum of their covalent radii plus 0.1 Å, and hollows of different stacking aren't told apart. Wavenumbers are with the slab held still, so by the reduced mass the stretch of a bond to one of its atoms is too low, by up to about half where that atom is much the lighter.", "search": "The learned potential PET-MAD relaxed 40 starts, which were made by docking it at random sites. It then tried 16 changes to the lowest. Another learned potential relaxed 48 more starts. DFT relaxed 5 of the proposed structures.", "known_errors": ["Against 9 binding energies of H, O and small molecules on Ru, Rh and Ir, derived from measurements, the mean absolute error was 0.33 eV (29% of the mean size) in rev-vdW-DF2, 0.49 (43%) in r²SCAN+rVV10, 0.33 (29%) in optB88-vdW and 0.29 (25%) in RPBE. In rev-vdW-DF2, all of them were too strong. RPBE's error is mostly that of NH₃ and two alkanes, which it binds too weakly or not at all. In rev-vdW-DF2, 7 differences between them of over 0.2 eV (0.61 on average) were 25% off, and 100% had the right sign. So rev-vdW-DF2 missed our pass mark (0.2 eV and 25%, with differences under 50% off and 85% right in sign). Trends between faces are barely tested. No measured case had a halogen, a precursor or a large ligand, or was on Mo or a compound.", "No measured case had B, Si, P, a bare cluster or a C–C scission, and the error in an energy of formation grows with each atom.", "A random 75 early fragments were searched again, about three times as hard and from another seed. In rev-vdW-DF2 that found a state over 0.1 eV lower (3% of a mean formation energy) in 6 of them, by at most 0.8 eV. The larger ones among them had had about 50 to 65 starts on PET-MAD, where later ones have 112."], "formation_energy_eV": {"reaction": "CH4(g) + SiH4(g) → SiC* + 4 H2(g)", "rev-vdW-DF2": 1.84, "r²SCAN+rVV10": 2.03, "optB88-vdW": 2.06, "RPBE": 2.45, "range": "0.61 eV, 29% of their mean size (0.22 eV without RPBE)", "signs": "agree"}, "in_rev-vdW-DF2": {"bonded": "C to 3 Ni and 1 Si; Si to 2 Ni and 1 Si", "bonds_to_the_slab_Å": {"C1–Ni(s)": [1.86, 1.86, 2.0], "C1–Si(s)": [2.07], "Si2–Ni(s)": [2.4, 2.4], "Si2–Si(s)": [2.49]}, "own_bonds_Å": {"C1–Si2": 1.93}, "bader_charge_e": -0.67, "bader_charges_e": {"C1": -1.44, "Si2": 0.77}, "work_function_eV": {"clean": 4.95, "with_it": 5.0}, "d_band_centre_of_the_bonded_atoms_when_clean_eV": -1.57, "largest_move_of_a_slab_atom_Å": 0.78, "wavenumbers_cm-1": "139 163 247 365 548 625", "poses_and_their_eV_above_it_on_the_structures_mesh": [["C to 3 Ni and 1 Si; Si to 2 Ni and 1 Si", 0.0], ["C to 2 Ni and 1 Si; Si to 2 Ni and 1 Si", 0.04], ["C to 3 Ni and 1 Si; Si to 3 Ni and 2 Si", 0.05], ["C to 2 Ni and 1 Si; Si to 3 Ni and 1 Si", 0.07], ["C to 3 Ni and 1 Si; Si to 4 Ni and 1 Si", 0.41]], "structure_Å": "C1 0.00 0.00 0.34; Si2 1.25 1.32 1.00; Ni(s) -0.86 -0.90 -1.23; Si(s) 0.78 0.82 -1.39; Ni(s) 1.14 -1.44 0.07; Ni(s) -1.50 1.07 0.07; Ni(s) 0.29 2.91 -0.51; Ni(s) 2.90 0.44 -0.51"}, "notes_on_the_results": {"doubts": ["It moves an atom of the slab by 0.78 Å, so it doesn't simply lie on the face as that was cut."]}, "run_times": ["a search for a fragment's poses with the learned potential PET-MAD (74 atoms): 122 s on 16 vCPUs (Intel Xeon).", "relaxations with a learned potential, and not DFT (74 atoms): 7 s on one shared H100.", "rev-vdW-DF2 relaxation of a slab, 6 runs (72 to 74 atoms): 23 to 75 s each on 16 vCPUs (AMD EPYC, Intel Xeon).", "rev-vdW-DF2 single point on a slab, with a search for lower electronic states, 4 runs (72 to 74 atoms): 21 to 696 s each on 16 vCPUs (AMD EPYC, Intel Xeon).", "r²SCAN+rVV10 single point on a slab, with a search for lower electronic states, 2 runs (72 to 74 atoms): 89 to 142 s each on 16 vCPUs (AMD EPYC).", "optB88-vdW single point on a slab, with a search for lower electronic states, 2 runs (72 to 74 atoms): 32 to 47 s each on 16 vCPUs (AMD EPYC).", "RPBE single point on a slab, with a search for lower electronic states, 2 runs (72 to 74 atoms): 26 to 38 s each on 16 vCPUs (AMD EPYC).", "rev-vdW-DF2 force constants of an adsorbate by finite differences in the DFT code (74 atoms): 341 s on 16 vCPUs (Intel Xeon)."]}